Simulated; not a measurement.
{"formula": "CaHf2N3", "space_group": "P6_3/mmc", "property": "relaxed structure and formation energy", "method": {"name": "r²SCAN", "program": "dft", "known_error": "On compounds other than oxides and halides in our tests, it missed measured formation enthalpies by 0.06 eV per atom and volumes by 1.6% on average. Its competing phases and elements may have used one too. Put on one zero, their energies agreed within 0.13 meV per atom in nine of ten, but about one magnetic run in fifty ended in another state."}, "notes": ["A learned potential took the relaxation's first steps, and DFT finished it. No distortion of lower symmetry was looked for, except any that an order of spins or orbitals brings, so the crystal may be unstable against one.", "The values with spin–orbit coupling rest on a further run, with no atom moved. All the others leave it out.", "The hull is built from a list of measured and predicted phases of these elements, in the same method. Most of those were relaxed by a learned potential and then loosely by DFT, which in a few left the potential's cell as it was.", "In our tests the cohesive energies of 22 transition metals missed by 0.4 eV per atom on average, and a compound carries its elements' errors in proportion.", "The states at the Fermi level are averaged over about 0.1 eV.", "A label such as N1 counts that element's sites, in the structure's order.", "The formation energy is relative to fcc Ca, hcp Hf and N₂ molecules."], "values": {"formation_energy_eV_per_atom": -1.843, "energy_above_hull_meV_per_atom": 18, "cohesive_energy_eV_per_atom": 6.71, "band_gap_eV": 0.0, "states_at_fermi_level_per_eV_per_atom": 0.18, "unenhanced_sommerfeld_coefficient_mJ_per_K2_per_mol_of_atoms": 0.43, "density_g_per_cm3": 9.74, "volume_Å3_per_atom": 12.47, "magnetic_order": "none", "formation_energy_with_spin_orbit_eV_per_atom": -1.839, "band_gap_with_spin_orbit_eV": 0.0, "states_at_fermi_level_with_spin_orbit_per_eV_per_atom": 0.18, "dimensions_of_bonding": 3, "is_polar": false, "nearest_neighbours_Å": {"Hf–N": 2.2, "Ca–N": 2.48}, "neighbours": {"Ca": "6 N at 2.48 Å [CaN₆ trigonal prism]", "Hf": "6 N (3 at 2.20 and 3 at 2.30 Å) and 9 Hf (6 at 3.24 and 3 at 3.26 Å) [HfN₆ octahedron, angles 88 to 95°]", "N1": "6 Hf at 2.30 Å", "N2": "3 Hf at 2.20 Å and 3 Ca at 2.48 Å"}, "shortest_distances_of_other_pairs_Å": {"Ca–Ca": 3.24, "Ca–Hf": 3.35}, "lowest_mixture_of_other_formulas": [{"formula": "CaHfN2", "space_group": "R-3m", "share_of_atoms": 0.667, "formation_energy_eV_per_atom": -1.818, "structure_is_from": "the Materials Project"}, {"formula": "HfN", "space_group": "P6_3/mmc", "share_of_atoms": 0.333, "formation_energy_eV_per_atom": -1.918, "structure_is_from": "OQMD"}], "energy_above_that_mixture_meV_per_atom": 8}, "structure": {"cell": {"a": 3.238, "c": 16.481}, "sites": [["Ca", "2b", 0, 0, 0.25], ["Hf", "4f", "1/3", "2/3", 0.0812], ["N", "2a", 0, 0, 0], ["N", "4f", "1/3", "2/3", 0.6513]], "relaxed_in": "r²SCAN", "before_relaxation": {"source": "a calculated one from the Alexandria database", "space_group": "P6_3/mmc", "cell": {"a": 3.248, "c": 16.554}, "sites": [["Ca", "2b", 0, 0, 0.25], ["Hf", "4f", "1/3", "2/3", 0.0807], ["N", "2a", 0, 0, 0], ["N", "4f", "1/3", "2/3", 0.6513]]}}, "notes_on_the_results": {"notes": ["Through its 6 N, Ca shares edges with 6 Ca and 6 Hf, and corners with 6 Hf. Through its 6 N, Hf shares edges with 3 Ca and 9 Hf, and corners with 3 Ca and 3 Hf (Hf–N–Hf 180°).", "The crystal lies 18 meV per atom above another structure of this formula, one from our own calculations in space group P-3m1. That structure has a formation energy of −1.861 eV per atom and 12.4 Å³ per atom, and is listed with 6 atoms in its primitive cell. On its own mesh of k-points, that structure's gap is zero in r²SCAN.", "The HfN in the mixture lies 39 meV per atom below a measured form, which is in space group Fm-3m (COD 1539063).", "The relaxed crystal is itself among the listed phases, one from Alexandria.", "No lower state came from starting with parallel spins."]}, "run_times": {"relaxation_and_ground_state": ["The learned potential PET-MAD, first guess at the structure, which DFT may not use (12 atoms): 10 s on 4 vCPUs (Intel Xeon).", "r²SCAN single point, 4 runs (12 atoms): from 9 s (363 k-points, light settings) to 22 s (363 k-points, spin-polarised, light settings) on 4 vCPUs, summing to 51 s.", "r²SCAN single point (12 atoms, 363 k-points, spin-polarised, light settings): 7 s on 16 vCPUs (Intel Xeon).", "r²SCAN relaxation (12 atoms, 432 k-points, 5 steps): 15 s on 4 vCPUs (Intel Xeon 6975P-C).", "r²SCAN single point with band energies (12 atoms, 432 k-points, bands at 138 k-points): 19 s on 4 vCPUs (Intel Xeon 6975P-C).", "r²SCAN single point with density of states (12 atoms, 162 k-points, 1,296-point k-mesh for the density of states): 12 s on 4 vCPUs (Intel Xeon 6975P-C).", "r²SCAN+SOC single point with density of states (12 atoms, 162 k-points, 1,296-point k-mesh for the density of states): 3 s on one H100 GPU.", "Together these used 9.0 vCPU-minutes and 3 s of an H100."]}}